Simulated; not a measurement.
{"formula": "InRhTeO6", "space_group": "P-31c", "property": "band gap under pressure", "method": {"name": "r²SCAN, from cells of slightly less and more volume with the shape and atoms relaxed, at 0 K", "program": "dft", "known_error": "In our tests of r²SCAN on nine mostly stiff crystals without moments, the gap's dE/d ln V was on average 1.0 eV from the measured one and its dE/dP 7 meV per GPa, though a soft crystal's error per GPa can be many times that."}, "notes": ["The slopes leave out spin–orbit coupling, which can change them.", "The remaining notes are on the crystal's structure and ground state.", "The gap of an oxide of Zn, Cd, In or tetravalent Sn in r²SCAN is often half the real one."], "values": {"gap_slope_with_pressure_meV_per_GPa": 41.7, "gap_slope_with_log_volume_eV": -7.02, "least_direct_gap_slope_with_log_volume_eV": -7.28, "hydrostatic_bulk_modulus_GPa": 169}, "structure": {"cell": {"a": 5.159, "c": 9.139}, "sites": [["In", "2b", 0, 0, 0], ["Rh", "2c", "1/3", "2/3", 0.25], ["Te", "2d", "2/3", "1/3", 0.25], ["O", "12i", 0.0122, 0.3589, 0.6335]], "relaxed_in": "r²SCAN", "starting_structure": "a calculated one from the Alexandria database"}, "ground_state": {"method": "r²SCAN", "program": "dft", "energy_above_hull_meV_per_atom": 0, "band_gap_eV": 1.12, "band_gap_with_spin_orbit_eV": 1.11, "magnetic_order": "none"}, "notes_on_the_results": {"notes": ["With 2% less and more volume (steps of 0.02 in ln V), and the shape and atoms relaxed, the pressure changes by +3.53 and −3.21 GPa, which is a bulk modulus of 169 GPa. Each 1% of volume changes a by 0.20% and c by 0.61%.", "The r²SCAN gap changes by +142 meV when squeezed and by −139 meV when stretched, so dE/d ln V is −7.02 eV and dE/dP is 41.7 meV per GPa.", "The least direct gap changes by +147 meV when squeezed and by −145 meV when stretched, so its dE/d ln V is −7.28 eV and its dE/dP is 43.2 meV per GPa."]}, "run_times": {"this_property": ["r²SCAN relaxation in a fixed cell, 5 runs (18 atoms, 196 k-points): from 9 s (1 step) to 12 s (4 steps) on 16 vCPUs (AMD EPYC), summing to 50 s.", "r²SCAN single point with band energies, 3 runs (18 atoms, bands at 26 k-points): from 10 s (48 k-points) to 14 s (144 k-points) on 4 vCPUs (AMD EPYC), summing to 35 s.", "Together these used 16 vCPU-minutes."]}}